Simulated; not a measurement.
{"series": "Responses to fields and strains: Zn0.67Mg0.33O with 2n Sc on cation sites and n cation vacancies, in a cell of 48 formula units, stress-free", "what_changes": "the number n", "about": "These values are gathered from the members' own records, and the series may have further members that aren't given here. A pair of members is compared in the methods that have both. The methods disagree on it if two put it in opposite orders, each by more than any stated margin, and it's otherwise too close to tell if one is within that margin. Signs are counted likewise. A percentage is null where the mean size is within the margin. Agreement between methods doesn't show that they're right.", "quantities": [{"quantity": "the wurtzite phase's static permittivity along c", "methods_and_checks": ["DFT, for one domain at 0 K, from structures that the learned potential PET-MAD proposed. Each functional has its own relaxations. Against measurements, the static permittivity of stress-free cells in r²SCAN+rVV10 had errors of +12 to +18% (2 values) in ZnO and its alloys."], "members": [{"member": "n = 0 (Zn32Mg16O48)", "r²SCAN+rVV10": 8.22, "r²SCAN": 8.32, "PBEsol": 9.02, "LDA": 8.49, "HSE06": 8.06}, {"member": "n = 1 (Zn29Mg16Sc2O48)", "r²SCAN+rVV10": 9.94, "r²SCAN": 10.32, "PBEsol": 11.04, "LDA": 10.11, "HSE06": 10.93}, {"member": "n = 2 (Zn26Mg16Sc4O48)", "r²SCAN+rVV10": 13.09, "r²SCAN": 11.4, "PBEsol": 12.34, "LDA": 13.19, "HSE06": 10.63}, {"member": "n = 3 (Zn23Mg16Sc6O48)", "r²SCAN+rVV10": 13.19, "r²SCAN": 11.2, "PBEsol": 12.03, "LDA": 12.64, "HSE06": 10.98}], "agreement": {"margin": 0.05, "all methods": {"on_each_member's_sign": {"agree": 4, "disagree": 0}, "on_each_pair's_order": {"agree": 3, "disagree": 2, "too_close_to_tell": 1}}, "r²SCAN against r²SCAN+rVV10": {"on_each_member's_sign": {"agree": 4, "disagree": 0}, "on_each_pair's_order": {"agree": 5, "disagree": 1}, "mean_difference": -0.8, "mean_absolute_difference_as_percent_of_the_mean_size": 9.4, "mean_absolute_difference_in_changes_between_members_as_percent_of_their_mean_size": 49.3}, "PBEsol against r²SCAN+rVV10": {"on_each_member's_sign": {"agree": 4, "disagree": 0}, "on_each_pair's_order": {"agree": 5, "disagree": 1}, "mean_difference": -0.0025, "mean_absolute_difference_as_percent_of_the_mean_size": 8.6, "mean_absolute_difference_in_changes_between_members_as_percent_of_their_mean_size": 46.1}, "LDA against r²SCAN+rVV10": {"on_each_member's_sign": {"agree": 4, "disagree": 0}, "on_each_pair's_order": {"agree": 5, "disagree": 1}, "mean_difference": -0.0025, "mean_absolute_difference_as_percent_of_the_mean_size": 2.5, "mean_absolute_difference_in_changes_between_members_as_percent_of_their_mean_size": 14.0}, "HSE06 against r²SCAN+rVV10": {"on_each_member's_sign": {"agree": 4, "disagree": 0}, "on_each_pair's_order": {"agree": 4, "disagree": 1, "too_close_to_tell": 1}, "mean_difference": -0.96, "mean_absolute_difference_as_percent_of_the_mean_size": 13.1, "mean_absolute_difference_in_changes_between_members_as_percent_of_their_mean_size": 68.7}}}, {"quantity": "the wurtzite phase's e33, in C/m²", "methods_and_checks": ["DFT, for one domain at 0 K, from structures that the learned potential PET-MAD proposed. Each functional has its own relaxations. Against measurements, the constants e of stress-free cells in r²SCAN+rVV10 had errors of +9 to +43% (3 values) in ZnO and its alloys."], "members": [{"member": "n = 0 (Zn32Mg16O48)", "r²SCAN+rVV10": 1.45, "r²SCAN": 1.39, "PBEsol": 1.38, "LDA": 1.45, "HSE06": 1.31}, {"member": "n = 1 (Zn29Mg16Sc2O48)", "r²SCAN+rVV10": 1.89, "r²SCAN": 1.93, "PBEsol": 1.9, "LDA": 1.87, "HSE06": 2.46}, {"member": "n = 2 (Zn26Mg16Sc4O48)", "r²SCAN+rVV10": 2.55, "r²SCAN": 2.11, "PBEsol": 2.1, "LDA": 2.33, "HSE06": 1.92}, {"member": "n = 3 (Zn23Mg16Sc6O48)", "r²SCAN+rVV10": 2.83, "r²SCAN": 2.12, "PBEsol": 2.18, "LDA": 2.78, "HSE06": 1.99}], "agreement": {"margin": 0.015, "all methods": {"on_each_member's_sign": {"agree": 4, "disagree": 0}, "on_each_pair's_order": {"agree": 3, "disagree": 2, "too_close_to_tell": 1}}, "r²SCAN against r²SCAN+rVV10": {"on_each_member's_sign": {"agree": 4, "disagree": 0}, "on_each_pair's_order": {"agree": 5, "disagree": 0, "too_close_to_tell": 1}, "mean_difference": -0.292, "mean_absolute_difference_as_percent_of_the_mean_size": 14.3, "mean_absolute_difference_in_changes_between_members_as_percent_of_their_mean_size": 54.8}, "PBEsol against r²SCAN+rVV10": {"on_each_member's_sign": {"agree": 4, "disagree": 0}, "on_each_pair's_order": {"agree": 6, "disagree": 0}, "mean_difference": -0.29, "mean_absolute_difference_as_percent_of_the_mean_size": 13.5, "mean_absolute_difference_in_changes_between_members_as_percent_of_their_mean_size": 49.2}, "LDA against r²SCAN+rVV10": {"on_each_member's_sign": {"agree": 4, "disagree": 0}, "on_each_pair's_order": {"agree": 6, "disagree": 0}, "mean_difference": -0.0725, "mean_absolute_difference_as_percent_of_the_mean_size": 3.3, "mean_absolute_difference_in_changes_between_members_as_percent_of_their_mean_size": 14.4}, "HSE06 against r²SCAN+rVV10": {"on_each_member's_sign": {"agree": 4, "disagree": 0}, "on_each_pair's_order": {"agree": 4, "disagree": 2}, "mean_difference": -0.26, "mean_absolute_difference_as_percent_of_the_mean_size": 25.0, "mean_absolute_difference_in_changes_between_members_as_percent_of_their_mean_size": 98.3}}}, {"quantity": "the wurtzite phase's d33 with its plane clamped, in pm/V", "methods_and_checks": ["DFT, for one domain at 0 K, from structures that the learned potential PET-MAD proposed. Each functional has its own relaxations. Against measurements, the constants d of stress-free cells in r²SCAN+rVV10 had errors of +71 to +122% (2 values) in ZnO and its alloys."], "members": [{"member": "n = 0 (Zn32Mg16O48)", "r²SCAN+rVV10": 7.35, "r²SCAN": 7.04, "PBEsol": 7.26, "LDA": 7.02, "HSE06": 6.65}, {"member": "n = 1 (Zn29Mg16Sc2O48)", "r²SCAN+rVV10": 12.15, "r²SCAN": 12.57, "PBEsol": 12.75, "LDA": 11.38, "HSE06": 20.5}, {"member": "n = 2 (Zn26Mg16Sc4O48)", "note": "Its own record lists a doubt. The wurtzite phase's softest strain has a modulus of 20 GPa in r²SCAN+rVV10, 36 GPa in r²SCAN, 34 GPa in PBEsol, 24 GPa in LDA and 40 GPa in HSE06, so the constants d that involve it are uncertain.", "r²SCAN+rVV10": 26.32, "r²SCAN": 17.5, "PBEsol": 18.3, "LDA": 21.68, "HSE06": 14.69}, {"member": "n = 3 (Zn23Mg16Sc6O48)", "note": "Its own record lists a doubt. The wurtzite phase's softest strain has a modulus of 5 GPa in r²SCAN+rVV10, 29 GPa in r²SCAN, 27 GPa in PBEsol, 6 GPa in LDA and 33 GPa in HSE06, so the constants d that involve it are uncertain.", "r²SCAN+rVV10": 43.5, "r²SCAN": 22.0, "PBEsol": 24.56, "LDA": 42.26, "HSE06": 18.78}], "agreement": {"margin": 0.05, "all methods": {"on_each_member's_sign": {"agree": 4, "disagree": 0}, "on_each_pair's_order": {"agree": 4, "disagree": 2}}, "r²SCAN against r²SCAN+rVV10": {"on_each_member's_sign": {"agree": 4, "disagree": 0}, "on_each_pair's_order": {"agree": 6, "disagree": 0}, "mean_difference": -7.55, "mean_absolute_difference_as_percent_of_the_mean_size": 34.8, "mean_absolute_difference_in_changes_between_members_as_percent_of_their_mean_size": 60.6}, "PBEsol against r²SCAN+rVV10": {"on_each_member's_sign": {"agree": 4, "disagree": 0}, "on_each_pair's_order": {"agree": 6, "disagree": 0}, "mean_difference": -6.61, "mean_absolute_difference_as_percent_of_the_mean_size": 31.0, "mean_absolute_difference_in_changes_between_members_as_percent_of_their_mean_size": 54.3}, "LDA against r²SCAN+rVV10": {"on_each_member's_sign": {"agree": 4, "disagree": 0}, "on_each_pair's_order": {"agree": 6, "disagree": 0}, "mean_difference": -1.75, "mean_absolute_difference_as_percent_of_the_mean_size": 7.8, "mean_absolute_difference_in_changes_between_members_as_percent_of_their_mean_size": 10.9}, "HSE06 against r²SCAN+rVV10": {"on_each_member's_sign": {"agree": 4, "disagree": 0}, "on_each_pair's_order": {"agree": 4, "disagree": 2}, "mean_difference": -7.17, "mean_absolute_difference_as_percent_of_the_mean_size": 50.8, "mean_absolute_difference_in_changes_between_members_as_percent_of_their_mean_size": 89.8}}}, {"quantity": "the wurtzite phase's thickness coupling kt², in %", "methods_and_checks": ["DFT, for one domain at 0 K, from structures that the learned potential PET-MAD proposed. Each functional has its own relaxations. This quantity wasn't checked against measurements in ZnO."], "members": [{"member": "n = 0 (Zn32Mg16O48)", "r²SCAN+rVV10": 12.8, "r²SCAN": 11.7, "PBEsol": 11.2, "LDA": 11.9, "HSE06": 10.9}, {"member": "n = 1 (Zn29Mg16Sc2O48)", "r²SCAN+rVV10": 20.7, "r²SCAN": 21.0, "PBEsol": 19.9, "LDA": 19.2, "HSE06": 34.3}, {"member": "n = 2 (Zn26Mg16Sc4O48)", "r²SCAN+rVV10": 36.7, "r²SCAN": 26.7, "PBEsol": 26.0, "LDA": 30.2, "HSE06": 23.1}, {"member": "n = 3 (Zn23Mg16Sc6O48)", "r²SCAN+rVV10": 51.3, "r²SCAN": 32.0, "PBEsol": 33.4, "LDA": 51.2, "HSE06": 27.8}], "agreement": {"margin": 0.15, "all methods": {"on_each_member's_sign": {"agree": 4, "disagree": 0}, "on_each_pair's_order": {"agree": 4, "disagree": 2}}, "r²SCAN against r²SCAN+rVV10": {"on_each_member's_sign": {"agree": 4, "disagree": 0}, "on_each_pair's_order": {"agree": 6, "disagree": 0}, "mean_difference": -7.53, "mean_absolute_difference_as_percent_of_the_mean_size": 25.3, "mean_absolute_difference_in_changes_between_members_as_percent_of_their_mean_size": 51.5}, "PBEsol against r²SCAN+rVV10": {"on_each_member's_sign": {"agree": 4, "disagree": 0}, "on_each_pair's_order": {"agree": 6, "disagree": 0}, "mean_difference": -7.75, "mean_absolute_difference_as_percent_of_the_mean_size": 25.5, "mean_absolute_difference_in_changes_between_members_as_percent_of_their_mean_size": 45.9}, "LDA against r²SCAN+rVV10": {"on_each_member's_sign": {"agree": 4, "disagree": 0}, "on_each_pair's_order": {"agree": 6, "disagree": 0}, "mean_difference": -2.25, "mean_absolute_difference_as_percent_of_the_mean_size": 7.4, "mean_absolute_difference_in_changes_between_members_as_percent_of_their_mean_size": 15.1}, "HSE06 against r²SCAN+rVV10": {"on_each_member's_sign": {"agree": 4, "disagree": 0}, "on_each_pair's_order": {"agree": 4, "disagree": 2}, "mean_difference": -6.35, "mean_absolute_difference_as_percent_of_the_mean_size": 43.3, "mean_absolute_difference_in_changes_between_members_as_percent_of_their_mean_size": 93.5}}}, {"quantity": "the wurtzite phase's C33, in GPa", "methods_and_checks": ["DFT, for one domain at 0 K, from structures that the learned potential PET-MAD proposed. Each functional has its own relaxations. Against measurements, the stiffness of stress-free cells in r²SCAN+rVV10 had errors of −19 to +14% (5 values) in ZnO and its alloys."], "members": [{"member": "n = 0 (Zn32Mg16O48)", "r²SCAN+rVV10": 197.0, "r²SCAN": 197.0, "PBEsol": 190.0, "LDA": 206.0, "HSE06": 198.0}, {"member": "n = 1 (Zn29Mg16Sc2O48)", "r²SCAN+rVV10": 156.0, "r²SCAN": 154.0, "PBEsol": 149.0, "LDA": 165.0, "HSE06": 120.0}, {"member": "n = 2 (Zn26Mg16Sc4O48)", "r²SCAN+rVV10": 97.0, "r²SCAN": 120.0, "PBEsol": 115.0, "LDA": 108.0, "HSE06": 131.0}, {"member": "n = 3 (Zn23Mg16Sc6O48)", "r²SCAN+rVV10": 65.0, "r²SCAN": 96.0, "PBEsol": 89.0, "LDA": 66.0, "HSE06": 106.0}], "agreement": {"margin": 1.5, "all methods": {"on_each_member's_sign": {"agree": 4, "disagree": 0}, "on_each_pair's_order": {"agree": 5, "disagree": 1}}, "r²SCAN against r²SCAN+rVV10": {"on_each_member's_sign": {"agree": 4, "disagree": 0}, "on_each_pair's_order": {"agree": 6, "disagree": 0}, "mean_difference": 13.0, "mean_absolute_difference_as_percent_of_the_mean_size": 10.9, "mean_absolute_difference_in_changes_between_members_as_percent_of_their_mean_size": 26.8}, "PBEsol against r²SCAN+rVV10": {"on_each_member's_sign": {"agree": 4, "disagree": 0}, "on_each_pair's_order": {"agree": 6, "disagree": 0}, "mean_difference": 7.0, "mean_absolute_difference_as_percent_of_the_mean_size": 10.9, "mean_absolute_difference_in_changes_between_members_as_percent_of_their_mean_size": 25.9}, "LDA against r²SCAN+rVV10": {"on_each_member's_sign": {"agree": 4, "disagree": 0}, "on_each_pair's_order": {"agree": 6, "disagree": 0}, "mean_difference": 7.5, "mean_absolute_difference_as_percent_of_the_mean_size": 5.8, "mean_absolute_difference_in_changes_between_members_as_percent_of_their_mean_size": 6.6}, "HSE06 against r²SCAN+rVV10": {"on_each_member's_sign": {"agree": 4, "disagree": 0}, "on_each_pair's_order": {"agree": 5, "disagree": 1}, "mean_difference": 10.0, "mean_absolute_difference_as_percent_of_the_mean_size": 21.7, "mean_absolute_difference_in_changes_between_members_as_percent_of_their_mean_size": 58.0}}}]}